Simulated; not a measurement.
{"formula": "C28H22Br4O4", "space_group": "P-1", "property": "relaxed structure and formation energy", "method": {"name": "r²SCAN+rVV10", "program": "dft", "known_error": "On molecular and organic crystals with hydrogen in our tests, none with a Hubbard U, it put 14 formation energies 0.1 eV per atom below their measured enthalpies, and made volumes 5% too small, on average. Its competing phases and elements may have used any of our builds. Put on one zero, their energies agreed within 0.13 meV per atom in nine of ten, but about one magnetic run in fifty ended in another state."}, "notes": ["The hull is built from a list of measured and predicted phases of these elements, in the same method. Most of those were relaxed by a learned potential and then loosely by DFT, which in a few left the potential's cell as it was.", "The formation energy leaves out zero-point energy, which matters with so much hydrogen.", "The cohesive energy is relative to free atoms, and not to free molecules.", "An organic compound can lie far above the hull and still keep, since its bonds change only over high barriers.", "The groups are judged by their atoms' distances, and leave out bonds to metals.", "A label such as C1 counts that element's sites, in the structure's order.", "The formation energy is relative to graphite, H₂ molecules, O₂ molecules and solid Br₂.", "Our list of phases has no other structure of this formula, so none was compared."], "caution": "Some of these results are doubtful; see the notes after them.", "structure": {"cell": {"a": 7.679, "b": 8.138, "c": 10.13, "alpha": 75.14, "beta": 75.26, "gamma": 84.37}, "sites": [["C", "2i", 0.0302, 0.0128, 0.0568], ["C", "2i", 0.0596, 0.1798, 0.0674], ["C", "2i", 0.063, 0.8733, 0.1682], ["C", "2i", 0.114, 0.2077, 0.1772], ["C", "2i", 0.1197, 0.893, 0.2798], ["C", "2i", 0.1354, 0.3813, 0.1926], ["C", "2i", 0.1478, 0.7464, 0.3964], ["C", "2i", 0.149, 0.064, 0.2886], ["C", "2i", 0.3444, 0.9363, 0.711], ["C", "2i", 0.3791, 0.0987, 0.7206], ["C", "2i", 0.3826, 0.8004, 0.819], ["C", "2i", 0.4421, 0.8221, 0.9303], ["C", "2i", 0.441, 0.1225, 0.8307], ["C", "2i", 0.4706, 0.9861, 0.9405], ["H", "2i", 0.036, 0.2895, 0.9864], ["H", "2i", 0.0404, 0.7451, 0.1656], ["H", "2i", 0.0281, 0.4102, 0.279], ["H", "2i", 0.0492, 0.7554, 0.4937], ["H", "2i", 0.1323, 0.6259, 0.3728], ["H", "2i", 0.1287, 0.4767, 0.0962], ["H", "2i", 0.2629, 0.3897, 0.2192], ["H", "2i", 0.2804, 0.7468, 0.4175], ["H", "2i", 0.2579, 0.9945, 0.5335], ["H", "2i", 0.4667, 0.7098, 0.0086], ["H", "2i", 0.4668, 0.2509, 0.83], ["O", "2i", 0.202, 0.0916, 0.3874], ["O", "2i", 0.2794, 0.9003, 0.6136], ["Br", "2i", 0.3397, 0.2908, 0.5785], ["Br", "2i", 0.3499, 0.5783, 0.8048]], "relaxed_in": "r²SCAN+rVV10", "before_relaxation": {"source": "a measured one from the Crystallography Open Database", "space_group": "P-1", "cell": {"a": 7.831, "b": 8.191, "c": 10.269, "alpha": 75.08, "beta": 76.04, "gamma": 85.77}, "sites": [["C", "2i", 0.0289, 0.0119, 0.0567], ["C", "2i", 0.0604, 0.1801, 0.0673], ["C", "2i", 0.0617, 0.8737, 0.1675], ["C", "2i", 0.1125, 0.2075, 0.1753], ["C", "2i", 0.1145, 0.8925, 0.2784], ["C", "2i", 0.1371, 0.384, 0.1911], ["C", "2i", 0.1434, 0.7451, 0.3947], ["C", "2i", 0.1461, 0.0667, 0.2861], ["C", "2i", 0.349, 0.9367, 0.7124], ["C", "2i", 0.383, 0.099, 0.7233], ["C", "2i", 0.3826, 0.8015, 0.8184], ["C", "2i", 0.4396, 0.8228, 0.93], ["C", "2i", 0.4427, 0.1225, 0.8331], ["C", "2i", 0.4698, 0.9866, 0.9394], ["H", "2i", 0.0435, 0.2744, 0.995], ["H", "2i", 0.0451, 0.7621, 0.1621], ["H", "2i", 0.0474, 0.4057, 0.2698], ["H", "2i", 0.0699, 0.7603, 0.4827], ["H", "2i", 0.1115, 0.6401, 0.3781], ["H", "2i", 0.1254, 0.4681, 0.1064], ["H", "2i", 0.2543, 0.3915, 0.2072], ["H", "2i", 0.2675, 0.7394, 0.3988], ["H", "2i", 0.2845, 0.9898, 0.5492], ["H", "2i", 0.4586, 0.7272, 0.0005], ["H", "2i", 0.4656, 0.2337, 0.8359], ["O", "2i", 0.2004, 0.0906, 0.3843], ["O", "2i", 0.2853, 0.9017, 0.6127], ["Br", "2i", 0.3455, 0.2886, 0.5818], ["Br", "2i", 0.3493, 0.5814, 0.8043]]}}, "values": {"formation_energy_eV_per_atom": -0.127, "energy_above_hull_meV_per_atom": 214, "cohesive_energy_eV_per_atom": 5.03, "band_gap_eV": 0.9, "gap_is_direct": false, "least_direct_gap_eV": 0.94, "density_g_per_cm3": 2.08, "volume_Å3_per_atom": 10.2, "magnetic_order": "none", "covalent_groups_of_non_metals_per_formula_unit": {"C16H16O2": 1, "C12H6Br4O2": 1}, "dimensions_of_bonding": 0, "is_polar": false, "nearest_neighbours_Å": {"H–O": 1.0, "C–H": 1.08, "C–O": 1.25, "C–C": 1.36, "C–Br": 1.89}, "neighbours": {"C1, C4, C5 and C14": "3 C at 1.36 to 1.49 Å", "C2, C3, C12 and C13": "1 H at 1.08 Å and 2 C at 1.36 to 1.43 Å (C–C–C 120 to 123°)", "C6 and C7": "3 H at 1.09 to 1.10 Å and 1 C at 1.49 Å", "C8 and C9": "1 O at 1.25 to 1.32 Å and 2 C at 1.41 to 1.46 Å", "C10 and C11": "2 C at 1.38 to 1.41 Å (122 to 123° apart) and 1 Br at 1.89 Å", "H1, H2, H3, H4, H5, H6, H7, H8, H10 and H11": "1 C at 1.08 to 1.10 Å", "H9": "1 O at 1.00 Å, facing 1 O at 1.63 Å (O–H···O 160°)", "O1": "1 C at 1.25 Å", "O2": "1 H at 1.00 Å and 1 C at 1.32 Å", "Br1 and Br2": "1 C at 1.89 Å"}, "lowest_mixture_of_other_formulas": [{"formula": "C", "share_of_atoms": 0.44}, {"formula": "(H3O)Br", "space_group": "R3m", "share_of_atoms": 0.345, "formation_energy_eV_per_atom": -0.827, "structure_is_from": "the Materials Project"}, {"formula": "CH4", "space_group": "I-43m", "share_of_atoms": 0.215, "formation_energy_eV_per_atom": -0.258, "structure_is_from": "the Materials Project"}], "energy_above_that_mixture_meV_per_atom": 214}, "measured": ["Measured at 100 K: a = 7.831 Å, b = 8.191 Å, c = 10.269 Å, α = 75.08°, β = 76.04° and γ = 85.77° (The Journal of organic chemistry, 2022; COD 4039012). The relaxed volume is 4.2% smaller. In the measured cell, the relaxed fractional coordinates put every atom but H within 0.07 Å of its measured place, and every H within 0.29 Å. A measured place of H is often rough, above all where it was found with X-rays, which hardly see H and put it too near the atom that it is bonded to."], "notes_on_the_results": {"notes": ["DFT reaches this structure both by itself and after a learned potential has taken the relaxation's first steps. No distortion of lower symmetry was looked for, except any that an order of spins or orbitals brings, so the crystal may be unstable against one.", "The strongest bonds, judged by their lengths, form separate C₁₆H₁₆O₂ and C₁₂H₆O₂Br₄ groups, and the shortest contact between those is H–O at 1.63 Å. Between atoms other than H it is O–O at 2.59 Å.", "No moments survive from a start with parallel spins.", "The band gap is indirect, from the zone-boundary point k = (0.5, 0.5, 0.5) to the zone-boundary point k = (0.5, 0, 0). The least direct gap lies at the zone-boundary point k = (0.5, 0, 0.5). Here k is in the reciprocal axes of the conventional cell.", "In our tests on crystals of molecules, so narrow a gap in r²SCAN+rVV10 was typically 25 to 40% narrower than HSE06's, which may itself be too narrow."]}, "run_times": {"relaxation_and_ground_state": ["The learned potential PET-MAD, first guess at the structure, which DFT may not use (58 atoms): 51 s on 4 vCPUs (AMD EPYC).", "r²SCAN+rVV10 single point, 2 runs (58 atoms, 18 k-points, spin-polarised): 9 to 16 s each on 16 vCPUs.", "r²SCAN+rVV10 relaxation, 5 runs (58 atoms): from 13 s (18 k-points, 5 steps) to 45 s (32 k-points, 14 steps) on 16 vCPUs (AMD EPYC), summing to 1.9 min.", "r²SCAN+rVV10 single point with band energies, 3 runs (58 atoms, 45 k-points): from 24 s (bands at 74 k-points) to 39 s (bands at 45 k-points) on 16 vCPUs, summing to 99 s.", "Together these used 67 vCPU-minutes."]}}